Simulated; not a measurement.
{"title": "A matched pair for the selective deposition of Si₃N₄: Si₂Cl₆, with SiMe₃(NMe₂) as the inhibitor, on Cu(111) and on SiOCH", "precursor": "Si₂Cl₆ [hexachlorodisilane]", "inhibitor": "SiMe₃(NMe₂) [(dimethylamino)trimethylsilane]", "co-reactant": "NH₃ [ammonia]", "series": ["Selective deposition: each precursor, after SiMe₃(NMe₂) [(dimethylamino)trimethylsilane], on two surfaces. The first is bare Cu(111), and the second is methylated amorphous SiO₂ (a model of SiOCH), with 2.8 Si–CH₃ and 1.4 OH per nm²"], "method": "Plane-wave PAW DFT, on periodic slabs. Learned potentials quenched any glass and proposed the poses and paths, and r²SCAN+rVV10 refined the lowest, so it gives the structures, bond lengths and charges. The other functionals' energies are single points on those structures, with hybrids only where the slab has a gap. A lower pose or path may exist, and only a few sorts of first reaction were searched. On a layer those were up to three sorts at what is left of the surface, and one attack on the inhibitor.", "known_errors": "Such calculations failed our test of whether they predict a measured selectivity. A kinetic rule, which we fixed beforehand, turned their energies into a call of growth on one surface, on the other, or with no selectivity. It was right for 22 of 50 published cases (44%), where always saying “no selectivity” is right for 25. Of the 25 selective cases it got 6 and had 3 backwards, and it called 9 of the other 25 selective. Where all the functionals agreed it was right for 19 of 38. On 24 further cases it got 11, as does that same guess. This tests the slabs, the energies and that rule together, and says nothing of any one energy's accuracy. The simpler comparisons of rates that are given here weren't tested themselves, and neither they nor the methods' agreement should be read as a forecast of whether or where a film grows. Each surface is one small, ideal patch, which is taken to stay as it is. A rate is that of the most reactive site that was found, however scarce, so a face with few such sites can seem as reactive as one with many. Steps, grain boundaries, dirt, later reactions, the precursor's decomposition in the gas and the growth of nuclei are left out, so a ratio of first steps' rates isn't a film's selectivity. This method's transition states missed our check against measurements: r²SCAN+rVV10 put 18 of 19, mostly of small molecules on silicon and metals, lower against the gas than experiments do, and was off by 0.38 eV on average (76% of their mean size, or 3.7 decades in a rate at 250 °C), and rev-vdW-DF2 by 0.30 eV (59%). A second check judged r²SCAN+rVV10's mean errors by pass marks that we fixed beforehand. Its measurements are mostly of small molecules, and its desorptions mostly of weakly bound ones, near 200 K. The 55 free-energy barriers to desorption from metals were 22% off, mostly too high, which passes, but is no better than guessing one value for all (rev-vdW-DF2 was 30% off, mostly too low, and misses). Without Au and Ag r²SCAN+rVV10's error is 32%, which would miss. The 31 on bare oxides and graphite were 18% off, which passes (rev-vdW-DF2 was 29% off, and misses). The 20 prefactors of desorption were 1.5 decades off, mostly too high, which only just passes, but is no better than guessing one value for all. The 16 free-energy barriers to a first reaction on metals were 26% off, mostly too low, which misses (rev-vdW-DF2 was 26% off, mostly too low, and misses). The 14 free-energy barriers to a layer's decomposition on metals were 51% off, mostly too high, which misses, and is no better than guessing one value for all (rev-vdW-DF2 was 50% off, and misses). The worst was four times too high, in a perfect layer that left its fragments no free site, and 3 more layers gave no value. The 10 chances that a precursor reacts at a collision were 4.2 decades off, too high in 8, which misses, and is no better than guessing one value for all (rev-vdW-DF2 was 4.0 decades off, too high in 8, and misses). About half of those references are our estimates from the dose that saturates a face, whereas the calculation is for its best site. The 12 chances that H₂ or CH₄ reacts at a collision with a metal were 1.6 decades off, too high in 12, which passes (rev-vdW-DF2 was 1.0 decades off, too high in 10, and passes). The 43 full layers' densities were 27% off, which misses. On metals the outcome was right for 42 of 43 molecules that react on heating, and 18 of 27 that leave whole, which misses. Another 5 of its slowest cases hadn't ended. No rate was checked for a precursor of Mo, Ru or Hf, on a native oxide, or for any precursor on a layer. The SiOCH slab may not be in its lowest form. ", "definitions": "Energies are electronic ones, in eV, with no zero-point term. A binding energy, a top and a reaction energy count from the surface and the molecule apart, and are negative where they lie lower. A reaction's top is its highest saddle, or what stands in for one, and its products may lie higher still. Its barrier is that top above the whole molecule's bound state, as it's given. No barrier was searched between that state and the gas or a path's start, so the desorption barrier is taken as the binding's size. A reaction's values are those of the site where its path was followed, and its product may lie lower at another. A table of the fastest reaction's rates takes each method's own fastest at each temperature. But on a layer each reaction's way in from the gas was followed too, and gives the top where it's the harder step. A layer's loss counts from the intact layer, with any co-reactant apart. It's that of one of the better-held molecules, so a weaker one may go sooner, and the last ones later. A method that has no value for it is given r²SCAN+rVV10's in the fates. Those and the uptakes are a freshly dosed layer's, before any co-reactant. A star marks what is bound to the surface, and ·H a molecule or ligand that has taken up a hydrogen.", "rates": {"about": "Rates are by transition-state theory, from each named method's energies on r²SCAN+rVV10's structures, with a value for each temperature. The spread is the range of the methods' logarithms. rev-vdW-DF2 and optB88-vdW are close kin, so their agreement shows little. Gases are ideal, with their translation, rigid rotation, symmetry number and spin. Calculated vibrations are r²SCAN+rVV10's harmonic ones, of the whole molecule and of the surface's light atoms that it engages. A small imaginary one counts as real, and any under 50 cm⁻¹ is raised to that. Vibrations from the clean face are r²SCAN+rVV10's harmonic ones for the same sort of state without the inhibitor, so they leave out any entropy that crowding takes. Estimated vibrations come from a rule of ours, which turns a gas's rigid motions into soft vibrations and is fitted to calculated ones, so their prefactors are only typical ones. On 919 calculated states, most of them outside that fit, it misses the free energy's thermal part by 12% on average (about 13-fold in a rate at 280 °C), and by far more with bulky ligands, so it's shifted to match a like calculated state where there is one. Every site is taken to cover 0.2 nm², to match the calculated one, to ignore its neighbours and to trap each molecule that strikes it while it's empty. Desorption follows from that by detailed balance. “At once” marks a constant over kT/h, about 10¹³ s⁻¹, where this theory fails and no spread is given. A reaction's rate is how fast an unreacted site is converted for good, if that were its only reaction. A product can fall back until its by-product leaves, or until a further step uses it up, which is assumed to take a second. Only the time that a site spends unreacted is counted, so a rate can exceed that step's. A layer's group that leaves as a molecule counts as lost only once it's in the gas. An H atom that splits off an arriving molecule on a metal is assumed not to return. The rate includes the wait for a molecule, so it can't exceed the collisions, and methods that all reach that limit may still differ on the barrier. Tunnelling, other conformers and a weakly bound molecule's free gliding are left out, so the spread isn't the whole error. These are single steps on an ideal face, and not rates of growth.", "celsius": [250, 400, 550], "pressures_Pa": {"precursor": 10, "inhibitor": 100, "co-reactant": 100}}, "surfaces": {"Cu(111)": {"is": "bare Cu(111)", "work_function_eV": {"r²SCAN+rVV10": 4.93}}, "SiOCH": {"is": "methylated amorphous SiO₂ (a model of SiOCH), with 2.8 Si–CH₃ and 1.4 OH per nm²", "note": "This is one patch of 1.5 nm² of one glass, whose sites differ from each other and from other patches'. It has strained small rings, and hollows about 5 Å deep. Its methyls are all on top, where a real low-k film also has them inside, and often pores.", "slab's_band_edges_from_the_vacuum_eV": {"r²SCAN+rVV10": {"highest_filled": -7.73, "lowest_empty": -1.43}, "HSE06-D3(BJ)": {"highest_filled": -8.57, "lowest_empty": -1.24}}}}, "precursor_on_the_clean_surfaces": {"Cu(111)": {"cell": "0.88 nm², 64 atoms before the gas, 4×4 k-points and 510 eV", "doubts": ["Some of these results are doubtful; see the notes after them."], "whole_molecule": {"held_by": "no bond or hydrogen bond, going by distances", "shortest_distances_Å": {"its Cl to the face's Cu": 3.2}, "bader_charge_of_the_bound_molecule_e": -0.06, "binding_energy_eV": {"r²SCAN+rVV10": -0.68, "rev-vdW-DF2": -0.49, "optB88-vdW": -0.68, "spread": "0.19 eV (28%)"}, "vibrations": "calculated", "desorption": {"log10_prefactor_per_second_at_400_C": 16.7, "log10_rate_constant_per_second": {"r²SCAN+rVV10": [11.5, 12.7, "at once"], "rev-vdW-DF2": ["at once", "at once", "at once"], "optB88-vdW": [11.5, 12.7, "at once"]}}}, "fastest_reaction_by_r²SCAN+rVV10_at_400_C": {"equation": "Si₂Cl₆ → Si(SiCl₃)Cl₂* + Cl*", "doubts": ["Some of these results are doubtful; see the notes after them."], "sort": "scission of its Si–Cl bond", "lengths_at_its_top_Å": {"Si–Cl, parting": 2.15}, "bader_charge_of_the_gas's_atoms_at_its_end_e": -0.82, "barrier_eV": {"r²SCAN+rVV10": 0.67, "rev-vdW-DF2": 0.75, "optB88-vdW": 0.81, "spread": "0.14 eV (21%)"}, "top_eV": {"r²SCAN+rVV10": -0.01, "rev-vdW-DF2": 0.26, "optB88-vdW": 0.14, "spread": "0.27 eV"}, "reaction_energy_eV": {"r²SCAN+rVV10": -2.04, "rev-vdW-DF2": -1.45, "optB88-vdW": -1.52, "spread": "0.59 eV (29%)"}, "vibrations": "calculated and estimated", "log10_prefactor_per_second_at_400_C": 12.8, "notes_on_the_results": {"doubts": ["Its reaction energy is that of a lower form of the product, to which no way was calculated."]}}, "log10_rate_of_the_fastest_reaction_per_site_per_second": {"r²SCAN+rVV10": [-0.9, -0.7, -0.8], "rev-vdW-DF2": [-3.4, -2.8, -4.1], "optB88-vdW": [-2.2, -2.0, -3.6], "spread": [2.5, 2.1, 3.3]}, "other_reactions": [{"equation": "Si₂Cl₆ → Si₂Cl₅* + Cl*", "doubts": ["Some of these results are doubtful; see the notes after them."], "r²SCAN+rVV10": {"top_eV": -0.01, "reaction_energy_eV": -1.99}, "notes_on_the_results": {"doubts": ["Its reaction energy is that of a lower form of the product, to which no way was calculated."]}}], "notes_on_the_results": {"doubts": ["The search for poses also met a reacted state (Si₂Cl₆ → Si₂Cl₄* + Cl* + Cl*) at about -2.4 eV in r²SCAN+rVV10, below the bound molecule and every product on the surface that is given. No path to it is given, so the molecule may be held more firmly than these values and rates suggest."]}}, "SiOCH": {"cell": "1.45 nm², 109 atoms before the gas, 1×1 k-points and 540 eV", "whole_molecule": {"held_by": "1 hydrogen bond between its Cl and the face's H", "shortest_distances_Å": {"its Cl to the face's H": 2.6}, "bader_charge_of_the_bound_molecule_e": 0.02, "binding_energy_eV": {"r²SCAN+rVV10": -0.54, "rev-vdW-DF2": -0.5, "optB88-vdW": -0.74, "HSE06-D3(BJ)": -0.71, "ωB97M-V": -0.6, "spread": "0.24 eV (44%)"}, "vibrations": "calculated", "desorption": {"log10_rate_constant_per_second": {"r²SCAN+rVV10": [12.7, "at once", "at once"], "rev-vdW-DF2": ["at once", "at once", "at once"], "optB88-vdW": [10.7, 12.1, 12.9], "HSE06-D3(BJ)": [11.0, 12.3, 13.0], "ωB97M-V": [12.2, "at once", "at once"]}}}, "fastest_reaction_by_r²SCAN+rVV10_at_400_C": {"equation": "O–H* + Si₂Cl₆ → O–Si(SiCl₃)Cl₂* + HCl", "sort": "exchange of its Cl with the face's O–H", "lengths_at_its_top_Å": {"O–H, parting": 1.04, "Si–Cl, parting": 2.5, "H–Cl, forming": 1.8, "Si–O, forming": 1.78}, "barrier_eV": {"r²SCAN+rVV10": 0.83, "rev-vdW-DF2": 0.84, "optB88-vdW": 0.89, "HSE06-D3(BJ)": 0.9, "ωB97M-V": 0.89, "spread": "0.07 eV (8%)"}, "top_eV": {"r²SCAN+rVV10": 0.29, "rev-vdW-DF2": 0.34, "optB88-vdW": 0.15, "HSE06-D3(BJ)": 0.19, "ωB97M-V": 0.29, "spread": "0.19 eV (66%)"}, "reaction_energy_with_the_by_product_in_the_gas_eV": {"r²SCAN+rVV10": -0.6, "rev-vdW-DF2": -0.55, "optB88-vdW": -0.77, "HSE06-D3(BJ)": -0.75, "ωB97M-V": -0.69, "spread": "0.22 eV (37%)"}, "desorption_barrier_of_the_by_product_eV": {"r²SCAN+rVV10": 0.15, "rev-vdW-DF2": 0.12, "optB88-vdW": 0.19, "HSE06-D3(BJ)": 0.14, "ωB97M-V": 0.16, "spread": "0.07 eV (47%)"}, "vibrations": "calculated", "log10_prefactor_per_second_at_400_C": 10.9}, "log10_rate_of_the_fastest_reaction_per_site_per_second": {"r²SCAN+rVV10": [-5.0, -4.3, -3.8], "rev-vdW-DF2": [-5.5, -4.7, -4.1], "optB88-vdW": [-3.6, -3.2, -2.9], "HSE06-D3(BJ)": [-4.0, -3.5, -3.2], "ωB97M-V": [-5.0, -4.3, -3.8], "spread": [1.9, 1.5, 1.2]}, "other_reactions": [{"equation": "O–H* + Si₂Cl₆ → O–SiCl₃* + SiHCl₃", "r²SCAN+rVV10": {"top_eV": 1.06, "reaction_energy_with_the_by_product_in_the_gas_eV": -1.46}}]}}, "inhibitor_on_the_clean_surfaces": {"Cu(111)": {"cell": "0.88 nm², 64 atoms before the gas, 4×4 k-points and 510 eV", "whole_molecule": {"held_by": "no bond or hydrogen bond, going by distances", "shortest_distances_Å": {"its N to the face's Cu": 2.36}, "its_most_stretched_bond": "Si–N, by 4%", "bader_charge_of_the_bound_molecule_e": 0.0, "binding_energy_eV": {"r²SCAN+rVV10": -0.93, "rev-vdW-DF2": -0.66, "optB88-vdW": -0.81, "spread": "0.27 eV (29%)"}, "vibrations": "calculated", "desorption": {"log10_prefactor_per_second_at_400_C": 17.7, "log10_rate_constant_per_second": {"r²SCAN+rVV10": [9.7, 11.5, 12.6], "rev-vdW-DF2": [12.4, "at once", "at once"], "optB88-vdW": [10.9, 12.5, "at once"], "spread": [2.7, null, null]}}}, "fastest_reaction_by_r²SCAN+rVV10_at_400_C": {"equation": "SiMe₃(NMe₂) → C₅H₁₄NSi* + H*, by C–H scission", "doubts": ["Some of these results are doubtful; see the notes after them."], "sort": "scission of one of its C–H bonds", "lengths_at_its_top_Å": {"C–H, parting": 2.1}, "bader_charge_of_the_gas's_atoms_at_its_end_e": -0.26, "barrier_eV": {"r²SCAN+rVV10": 0.96, "rev-vdW-DF2": 0.87, "optB88-vdW": 0.94, "spread": "0.09 eV (9%)"}, "top_eV": {"r²SCAN+rVV10": 0.03, "rev-vdW-DF2": 0.21, "optB88-vdW": 0.13, "spread": "0.18 eV"}, "reaction_energy_eV": {"r²SCAN+rVV10": -0.37, "rev-vdW-DF2": -0.09, "optB88-vdW": -0.17, "spread": "0.28 eV (76%)"}, "vibrations": "calculated", "log10_prefactor_per_second_at_400_C": 13.3, "notes_on_the_results": {"doubts": ["By r²SCAN+rVV10 at 400 °C its H could return within a second, so its rate holds only if that H is carried off."]}}, "log10_rate_of_the_fastest_reaction_per_site_per_second": {"r²SCAN+rVV10": [0.7, 0.7, 0.7], "rev-vdW-DF2": [-1.0, -0.7, -0.4], "optB88-vdW": [-0.2, -0.1, 0.1], "spread": [1.7, 1.4, 1.1]}, "other_reactions": [{"equation": "SiMe₃(NMe₂) → SiMe₃* + NMe₂*", "r²SCAN+rVV10": {"top_eV": 0.87, "reaction_energy_eV": -0.45}, "notes_on_the_results": {"doubts": ["At 400 °C its product mostly falls back."]}}]}, "SiOCH": {"cell": "1.45 nm², 109 atoms before the gas, 1×1 k-points and 540 eV", "whole_molecule": {"held_by": "1 hydrogen bond between its N and the face's H", "shortest_distances_Å": {"its N to the face's H": 1.68}, "bader_charge_of_the_bound_molecule_e": 0.08, "binding_energy_eV": {"r²SCAN+rVV10": -0.84, "rev-vdW-DF2": -0.79, "optB88-vdW": -0.98, "HSE06-D3(BJ)": -0.88, "ωB97M-V": -0.82, "spread": "0.19 eV (23%)"}, "vibrations": "calculated", "desorption": {"log10_prefactor_per_second_at_400_C": 18.0, "log10_rate_constant_per_second": {"r²SCAN+rVV10": [11.0, 12.6, "at once"], "rev-vdW-DF2": [11.5, 13.0, "at once"], "optB88-vdW": [9.7, 11.5, 12.7], "HSE06-D3(BJ)": [10.6, 12.3, "at once"], "ωB97M-V": [11.2, 12.7, "at once"], "spread": [1.8, 1.5, null]}}}, "fastest_reaction_by_r²SCAN+rVV10_at_400_C": {"equation": "O–H* + SiMe₃(NMe₂) → O–SiMe₃* + HNMe₂", "sort": "exchange of its NMe₂ with the face's O–H", "lengths_at_its_top_Å": {"O–H, parting": 1.65, "H–N, forming": 1.05, "Si–O, forming": 2.31}, "barrier_eV": {"r²SCAN+rVV10": 0.56, "rev-vdW-DF2": 0.52, "optB88-vdW": 0.49, "HSE06-D3(BJ)": 0.58, "ωB97M-V": 0.5, "spread": "0.09 eV (16%)"}, "top_eV": {"r²SCAN+rVV10": -0.28, "rev-vdW-DF2": -0.27, "optB88-vdW": -0.49, "HSE06-D3(BJ)": -0.3, "ωB97M-V": -0.32, "spread": "0.22 eV (79%)"}, "reaction_energy_with_the_by_product_in_the_gas_eV": {"r²SCAN+rVV10": -1.0, "rev-vdW-DF2": -0.93, "optB88-vdW": -1.06, "HSE06-D3(BJ)": -1.07, "ωB97M-V": -1.02, "spread": "0.14 eV (14%)"}, "desorption_barrier_of_the_by_product_eV": {"r²SCAN+rVV10": 0.41, "rev-vdW-DF2": 0.4, "optB88-vdW": 0.57, "HSE06-D3(BJ)": 0.46, "ωB97M-V": 0.45, "spread": "0.17 eV (41%)"}, "vibrations": "calculated", "log10_prefactor_per_second_at_400_C": 11.9}, "log10_rate_of_the_fastest_reaction_per_site_per_second": {"r²SCAN+rVV10": [0.3, 0.0, -0.2], "rev-vdW-DF2": [0.2, -0.1, -0.3], "optB88-vdW": [2.2, 1.5, 1.1], "HSE06-D3(BJ)": [0.4, 0.1, -0.1], "ωB97M-V": [0.6, 0.2, 0.0], "spread": [2.0, 1.6, 1.4]}}}, "inhibitor_layers": {"Cu(111)": {"form": "a layer of SiC₅H₁₄N from SiMe₃(NMe₂), held by C–Cu bonds (SiMe₃(NMe₂) → SiC₅H₁₄N* + ½ H₂)", "height_Å": 6.2, "bonds_to_the_face": {"C–Cu": {"for_each_molecule": 1.5, "mean_Å": 2.17}, "N–Cu": {"for_each_molecule": 0.2, "mean_Å": 2.19}}, "share_of_the_face_hidden_from_above": 0.98, "widest_opening_from_above_Å": 0.5, "widest_opening_with_one_missing_Å": 5.2, "energy_of_adding_the_first_eV": {"r²SCAN+rVV10": -0.1, "rev-vdW-DF2": 0.21, "optB88-vdW": 0.15, "spread": "0.31 eV (310%)"}, "notes_on_the_results": {"doubts": ["By r²SCAN+rVV10 this form wouldn't be taken up in 100 s at 100 Pa and then stay for a second, between 100 and 300 °C, so the layer may not form.", "At 200 °C, with the inhibitor at 100 Pa and what it gives off at 0.1 Pa, this layer's free energy is about 2.2 eV a cell above that of the clean face, by r²SCAN+rVV10 and a lone molecule's thermal terms. So it would fill only with more of the inhibitor, or less of that gas."]}}, "SiOCH": {"form": "a layer of SiC₃H₉ from SiMe₃(NMe₂), held by Si–O bonds, in place of some of the face's H (SiMe₃(NMe₂) + H* → SiC₃H₉* + C₂H₇N)", "doubts": ["Some of these results are doubtful; see the notes after them."], "molecules_in_the_cell": 1, "molecules_per_nm2": 0.7, "height_Å": 3.1, "bonds_to_the_face": {"Si–O": {"for_each_molecule": 1.0, "mean_Å": 1.65}}, "share_of_the_face_hidden_from_above": 0.2, "widest_opening_from_above_Å": 10.4, "face's_protons_left_in_the_cell": {"O–H": 1}, "energy_of_adding_the_first_eV": {"r²SCAN+rVV10": -1.0, "rev-vdW-DF2": -0.94, "optB88-vdW": -1.09, "HSE06-D3(BJ)": -1.1, "ωB97M-V": -1.03, "spread": "0.16 eV (16%)"}, "loss_by_NH₃": {"equation": "C₃H₉Si* + NH₃ → C₃H₁₁NSi + H*", "top_eV": {"r²SCAN+rVV10": 1.03, "rev-vdW-DF2": 0.97, "optB88-vdW": 0.95, "HSE06-D3(BJ)": 1.1, "ωB97M-V": 1.06, "spread": "0.15 eV (15%)"}, "reaction_energy_with_the_by_product_in_the_gas_eV": {"r²SCAN+rVV10": 1.0, "rev-vdW-DF2": 0.96, "optB88-vdW": 1.12, "HSE06-D3(BJ)": 1.1, "ωB97M-V": 1.04, "spread": "0.16 eV (16%)"}, "vibrations": "calculated", "log10_rate_per_molecule_per_second": {"r²SCAN+rVV10": [-9.6, -7.1, -5.5], "rev-vdW-DF2": [-9.1, -6.7, -5.2], "optB88-vdW": [-8.8, -6.6, -5.1], "HSE06-D3(BJ)": [-10.2, -7.7, -6.0], "ωB97M-V": [-9.9, -7.4, -5.7], "spread": [1.4, 1.1, 0.9]}}, "notes_on_the_results": {"doubts": ["The layer that we call full hides 20% of the face, not counting the face's own groups, and has an opening 10.4 Å wide. One more molecule can be added, and only our criterion on its energy stops the layer there."]}}}, "precursor_on_a_full_layer": {"Cu(111)": "It wasn't calculated, since this layer isn't shown to stay at any of these temperatures, by any of the methods.", "SiOCH": {"cell": "1.45 nm², with 121 atoms in the slab and its layer, 1×1 k-points and a cutoff of 540 eV", "not_searched": ["The clean face's reaction O–H* + Si₂Cl₆ → O–SiCl₃* + SiHCl₃ wasn't searched here."], "whole_molecule": {"held_by": "no bond or hydrogen bond, going by distances", "shortest_distances_Å": {"its Cl to the face's H": 2.78}, "height_of_its_Si_above_the_undisturbed_layer's_highest_heavy_atom_Å": 1.1, "bader_charge_of_the_bound_molecule_e": 0.01, "binding_energy_eV": {"r²SCAN+rVV10": -0.5, "rev-vdW-DF2": -0.46, "optB88-vdW": -0.72, "HSE06-D3(BJ)": -0.68, "ωB97M-V": -0.58, "spread": "0.26 eV (52%)"}, "vibrations": "estimated", "desorption": {"log10_rate_constant_per_second": {"r²SCAN+rVV10": ["at once", "at once", "at once"], "rev-vdW-DF2": ["at once", "at once", "at once"], "optB88-vdW": [11.3, 12.6, "at once"], "HSE06-D3(BJ)": [11.7, 12.9, "at once"], "ωB97M-V": [12.7, "at once", "at once"]}}}, "fastest_reaction_by_r²SCAN+rVV10_at_400_C": {"equation": "O–H* + Si₂Cl₆ → O–Si(SiCl₃)Cl₂* + HCl", "sort": "exchange of its Cl with the face's O–H", "lengths_at_its_top_Å": {"O–H, parting": 1.05, "Si–Cl, parting": 2.59, "H–Cl, forming": 1.79, "Si–O, forming": 1.78}, "barrier_eV": {"r²SCAN+rVV10": 1.4, "rev-vdW-DF2": 1.39, "optB88-vdW": 1.42, "HSE06-D3(BJ)": 1.47, "ωB97M-V": 1.4, "spread": "0.08 eV (6%)"}, "top_eV": {"r²SCAN+rVV10": 0.89, "rev-vdW-DF2": 0.92, "optB88-vdW": 0.7, "HSE06-D3(BJ)": 0.79, "ωB97M-V": 0.82, "spread": "0.22 eV (25%)"}, "reaction_energy_with_the_by_product_in_the_gas_eV": {"r²SCAN+rVV10": 0.04, "rev-vdW-DF2": 0.1, "optB88-vdW": -0.2, "HSE06-D3(BJ)": -0.12, "ωB97M-V": -0.13, "spread": "0.30 eV"}, "desorption_barrier_of_the_by_product_eV": {"r²SCAN+rVV10": 0.35, "rev-vdW-DF2": 0.33, "optB88-vdW": 0.38, "HSE06-D3(BJ)": 0.32, "ωB97M-V": 0.32, "spread": "0.06 eV (17%)"}, "vibrations": "calculated and from the clean face and estimated", "log10_prefactor_per_second_at_400_C": 11.6}, "log10_rate_of_the_fastest_reaction_per_site_per_second": {"r²SCAN+rVV10": [-10.4, -8.4, -7.2], "rev-vdW-DF2": [-10.7, -8.7, -7.3], "optB88-vdW": [-8.5, -7.0, -6.0], "HSE06-D3(BJ)": [-9.5, -7.7, -6.6], "ωB97M-V": [-9.8, -7.9, -6.7], "spread": [2.2, 1.7, 1.3]}, "other_reactions": [{"equation": "O–[C₃H₉Si]* + Si₂Cl₆ → O–Si(SiCl₃)Cl₂* + [C₃H₉Si]Cl, where the inhibitor's group is in square brackets", "doubts": ["Some of these results are doubtful; see the notes after them."], "r²SCAN+rVV10": {"top_eV": 1.95, "reaction_energy_with_the_by_product_in_the_gas_eV": -0.34}, "notes_on_the_results": {"doubts": ["Its saddle wasn't followed down to the reactants and the products."]}}]}}, "precursor_on_a_layer_with_one_molecule_missing": {"Cu(111)": "It wasn't calculated, since this layer isn't shown to stay at any of these temperatures, by any of the methods.", "SiOCH": "The cell holds one molecule, so this is the clean surface."}, "comparison": {"about": "These are calculated steps on ideal slabs, and no forecast of whether or where a film grows, even where the methods agree. A rule that we built on such steps called 22 of 50 published cases of selective deposition rightly (44%), where always saying “no selectivity” gets 25. What follows comes from the same states as the rates above. The precursor's uptake is how often an empty site gains it for at least a second. Where the bound molecule stays that long, every collision is assumed to count, less any that a calculated saddle before that state turns back. Otherwise it's the collisions times the chance of its likeliest reaction that leaves its central atom there. It has a range where a product can fall back or carry that atom off, or where the whole molecule, if it ignored its neighbours, would fill most sites but leaves within a second, as the further step that uses that state up takes a second or no time. Where r²SCAN+rVV10 has a by-product leave within that second, its calculated exit is the further step, and gives no range. By our own criterion the inhibitor stays where a lone molecule takes the layer's form within 100 s at 100 Pa, and then can't return to the gas within a second. A form that loses an H to a metal, or an acidic one to a bare metallic nitride's N or a metal's adsorbed O (whose hop to the metal is assumed), stays instead unless it's over 0.2 eV uphill in free energy, with that H adsorbed or gone as H₂ at 0.1 Pa, and always where we lack the H's energy. The layer is then taken to be complete, unless heat removes one of its molecules, or takes one over the top of a scission on a metal (other than a β hydrogen's), within a second, which may only thin it, and the precursor then has no rate. Nor has it where a form that wouldn't last crosses such a top, or loses one of two fragments other than H, sooner than it returns to the gas. Otherwise, where no form stays the surface is taken to be clean, though a few molecules may still break there, and where only another form does, whose layer wasn't calculated, the precursor has no rate. A layer is full by our own cut-off on what a further molecule gains, and a missing molecule's site is as it was before the inhibitor came. Further bonds, cross-links and reactions of a molecule's leftover ligands are left out, and only a few sorts of loss were searched. A form that has given off a by-product is assumed not to return, though on a hydroxylated oxide it might, by taking a neighbouring OH's proton.", "the_inhibitor's_fate": {"Cu(111)": {"r²SCAN+rVV10": ["doesn't stay", "doesn't stay", "doesn't stay"], "rev-vdW-DF2": ["doesn't stay", "doesn't stay", "doesn't stay"], "optB88-vdW": ["doesn't stay", "doesn't stay", "doesn't stay"]}, "SiOCH": {"note": "These leave out its decomposition, which has no calculated rate.", "r²SCAN+rVV10": ["stays", "stays", "stays"], "rev-vdW-DF2": ["stays", "stays", "stays"], "optB88-vdW": ["stays", "stays", "stays"], "HSE06-D3(BJ)": ["stays", "stays", "stays"], "ωB97M-V": ["stays", "stays", "stays"]}}, "log10_of_the_precursor's_uptake_on_Cu(111)_over_that_on_SiOCH": {"without the inhibitor": {"r²SCAN+rVV10": [4.2, 3.6, 3.0], "rev-vdW-DF2": [2.0, 1.8, "0.0 to 1.9"], "optB88-vdW": [1.4, 1.2, "-0.7 to 1.5"], "spread": [2.8, 2.4, 3.7]}}, "at_400_C": {"the inhibitor": "By r²SCAN+rVV10, on Cu(111) the inhibitor doesn't stay, and on SiOCH it stays. On SiOCH one more molecule would still lower the free energy, by about 0.4 eV, so a real layer may be denser, and may block better. On SiOCH the layer that we call full hides only 20% of the face, not counting any groups of the face's own. On SiOCH no rate is given for the layer's loss by heat.", "without the inhibitor": "By r²SCAN+rVV10, on Cu(111) the precursor is taken up by reacting (Si₂Cl₆ → Si(SiCl₃)Cl₂* + Cl*), at about 10^-1 s⁻¹. On Cu(111) a reaction whose path wasn't found could be faster. On SiOCH the precursor is taken up by reacting (O–H* + Si₂Cl₆ → O–Si(SiCl₃)Cl₂* + HCl), at about 10^-4 s⁻¹. Its calculated uptake is at least tenfold faster on Cu(111) by all 3 methods."}}, "run_times": {"about": "Measured hours of all the calculations that this pair draws on, most of which other records share. A card is a GPU.", "programs": ["dft", "dft", "PET-MAD-S 1.6.0", "simple-dftd3 1.7"], "r²SCAN+rVV10": {"core_hours": 671.23}, "rev-vdW-DF2": {"core_hours": 58.75}, "optB88-vdW": {"core_hours": 61.38}, "HSE06-D3(BJ)": {"core_hours": 37.69, "card_hours": 0.09}, "ωB97M-V": {"core_hours": 75.18, "card_hours": 0.16}, "searches, and other runs": {"core_hours": 372.97, "card_hours": 0.16}}}